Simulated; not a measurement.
{"formula": "Pd6GeSb2", "space_group": "P-62m", "property": "plasma frequency and Fermi velocity", "method": {"name": "r²SCAN", "program": "The DFT code and BoltzTraP2 26.3.1", "known_error": "In our tests on 28 metals, its plasma frequencies missed the measured ones by 13% in the median and were mostly too high, most of all in the magnets Fe and FeSn, at 1.7 and 2.6 times the measured."}, "notes": ["BoltzTraP2 interpolated the bands from 760 irreducible k-points. The sums over the Fermi surface are at 300 K, without spin–orbit coupling. The plasma frequency is Drude's, unscreened. All electrons are taken to have one mean free path λ, which isn't calculated. Correlations that make electrons heavier are left out."], "structure": {"cell": {"a": 6.996, "c": 3.554}, "sites": [["Pd", "3f", 0.3825, 0, 0], ["Pd", "3g", 0.7453, 0, 0.5], ["Ge", "1a", 0, 0, 0], ["Sb", "2d", "1/3", "2/3", 0.5]], "relaxed_in": "r²SCAN", "starting_structure": "a calculated one from the Alexandria database"}, "values": {"plasma_frequency_eV": 4.23, "rms_fermi_velocity_1e5_m_per_s": 4.67, "resistivity_times_mean_free_path_1e-16_ohm_m2": 16.3, "lowest_plasma_frequency_eV": 4.16, "highest_plasma_frequency_eV": 4.36, "resistivity_times_mean_free_path_along_best_axis_1e-16_ohm_m2": 16.1, "resistivity_times_mean_free_path_along_worst_axis_1e-16_ohm_m2": 16.6}, "ground_state": {"method": "r²SCAN", "program": "dft", "energy_above_hull_meV_per_atom": 8, "magnetic_order": "none"}, "notes_on_the_results": {"notes": ["The plasma frequency is 4.16 eV in the ab plane and 4.36 along c, with a root mean square of 4.23. On their own k-mesh, these sums have 0.52 states per eV and atom at the Fermi level.", "The resistivity times λ is 16.1 × 10⁻¹⁶ Ω m² in the ab plane and 16.6 along c, with a harmonic mean of 16.3."]}, "run_times": {"this_property": ["r²SCAN single point with band energies (9 atoms, 396 k-points, bands at 56 k-points): 28 s on 4 vCPUs (AMD EPYC).", "r²SCAN single point with band energies, 6 runs (9 atoms, 396 k-points): from 14 s (bands at 140 k-points) to 33 s (bands at 320 k-points) on 16 vCPUs (AMD EPYC), summing to 2.5 min.", "BoltzTraP2, band interpolation and Boltzmann transport, 4 runs (9 atoms, 4 bands): from 8 s (56 irreducible k-points) to 11 s (760 irreducible k-points) on 4 vCPUs (AMD EPYC), summing to 38 s.", "Together these used 44 vCPU-minutes."]}}